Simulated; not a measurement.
{"formula": "Zr3MnRu4", "space_group": "P4/mmm", "property": "relaxed structure and formation energy", "method": {"name": "r²SCAN", "program": "dft", "known_error": "On magnetic metals in our tests, it missed measured formation enthalpies by 0.08 eV per atom and volumes by 2% on average. Its competing phases and elements may have used any of our builds. Put on one zero, their energies agreed within 0.13 meV per atom in nine of ten, but about one magnetic run in fifty ended in another state."}, "notes": ["A learned potential took the relaxation's first steps, and DFT finished it. No distortion of lower symmetry was looked for, except any that an order of spins or orbitals brings, so the crystal may be unstable against one.", "The hull is built from a list of measured and predicted phases of these elements, in the same method. Most of those were relaxed by a learned potential and then loosely by DFT, which in a few left the potential's cell as it was.", "In our tests the cohesive energies of 22 transition metals missed by 0.4 eV per atom on average, and a compound carries its elements' errors in proportion.", "The states at the Fermi level are averaged over about 0.1 eV.", "A label such as Zr1 counts that element's sites, in the structure's order.", "The formation energy is relative to ω-Zr (lower in r²SCAN than its usual form), antiferromagnetic δ-Mn (lower in r²SCAN than its usual form) and hcp Ru.", "Our list of phases has no other structure of this formula, so none was compared.", "A non-collinear magnetic order, of which none was calculated, may be lower.", "r²SCAN can give a metal moments that are too large, or that the real one lacks, and can choose the wrong order."], "values": {"formation_energy_eV_per_atom": -0.543, "energy_above_hull_meV_per_atom": 27, "cohesive_energy_eV_per_atom": 6.23, "band_gap_eV": 0.0, "states_at_fermi_level_per_eV_per_atom": 0.41, "unenhanced_sommerfeld_coefficient_mJ_per_K2_per_mol_of_atoms": 0.97, "density_g_per_cm3": 9.23, "volume_Å3_per_atom": 16.49, "magnetic_order": "antiferromagnetic", "kind_of_order_is_decided_in_this_method": true, "net_moment_μB_per_formula_unit": 0.0, "dimensions_of_bonding": 3, "is_polar": false, "nearest_neighbours_Å": {"Mn–Ru": 2.71, "Zr–Ru": 2.76}, "neighbours": {"Zr1": "8 Ru at 2.80 Å and 6 Zr (4 at 3.23 and 2 at 3.31 Å)", "Zr2": "8 Ru (4 at 2.76 and 4 at 2.85 Å), 1 Mn at 3.00 Å and 5 Zr (4 at 3.23 and 1 at 3.31 Å)", "Mn": "8 Ru at 2.71 Å and 2 Zr at 3.00 Å", "Ru1": "8 Zr (4 at 2.80 and 4 at 2.85 Å) and 6 Ru at 3.23 Å", "Ru2": "4 Mn at 2.71 Å, 4 Zr at 2.76 Å and 6 Ru (1 at 2.92 and 5 at 3.23 Å)"}, "shortest_distances_of_other_pairs_Å": {"Mn–Mn": 3.23}, "lowest_mixture_of_other_formulas": [{"formula": "ZrRu", "space_group": "Pm-3m", "share_of_atoms": 0.75, "formation_energy_eV_per_atom": -0.72, "structure_is_from": "the Materials Project"}, {"formula": "MnRu", "space_group": "Pm-3m", "share_of_atoms": 0.25, "formation_energy_eV_per_atom": -0.122, "structure_is_by_analogy": true}], "energy_above_that_mixture_meV_per_atom": 27}, "structure": {"cell": {"a": 3.234, "c": 12.61}, "sites": [["Zr", "1a", 0, 0, 0], ["Zr", "2g", 0, 0, 0.2624], ["Mn", "1b", 0, 0, 0.5], ["Ru", "2h", 0.5, 0.5, 0.1281], ["Ru", "2h", 0.5, 0.5, 0.3844]], "relaxed_in": "r²SCAN", "before_relaxation": {"source": "a calculated one from the Alexandria database", "space_group": "P4/mmm", "cell": {"a": 3.245, "c": 12.684}, "sites": [["Zr", "1a", 0, 0, 0], ["Zr", "2g", 0, 0, 0.2625], ["Mn", "1b", 0, 0, 0.5], ["Ru", "2h", 0.5, 0.5, 0.1291], ["Ru", "2h", 0.5, 0.5, 0.3874]]}}, "run_times": {"relaxation_and_ground_state": ["The learned potential PET-OMat, first guess at the structure, which DFT may not use (8 atoms): 10 s on 4 vCPUs (AMD EPYC).", "r²SCAN single point, 7 runs (spin-polarised): from 8 s (8 atoms, 64 k-points) to 29 s (16 atoms, 162 k-points, light settings) on 4 vCPUs (AMD EPYC), summing to 1.9 min.", "r²SCAN single point, 9 runs (spin-polarised): from 11 s (16 atoms, 200 k-points, light settings) to 52 s (32 atoms, 168 k-points) on 16 vCPUs (AMD EPYC), summing to 3.9 min.", "r²SCAN relaxation, 6 runs (spin-polarised): from 13 s (8 atoms, 676 k-points, 4 steps) to 67 s (32 atoms, 168 k-points, 4 steps) on 16 vCPUs (AMD EPYC), summing to 3.5 min.", "r²SCAN single point with band energies (32 atoms, 168 k-points, bands at 102 k-points, spin-polarised): 1.8 min on 16 vCPUs (AMD EPYC).", "Together these used 2.6 vCPU-hours."]}}